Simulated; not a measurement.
{"formula": "RbAgLaBr5", "space_group": "C2/c", "property": "effective masses", "method": {"name": "r²SCAN+rVV10 without spin–orbit coupling or phonons, as the bare bands' conductivity masses, averaged over each edge's carriers at 300 K", "program": "The DFT code and BoltzTraP2 26.3.1"}, "notes": ["A carrier's mass is the harmonic mean over directions.", "The distance to the next band is the least at one k-point, among the states within 0.1 eV of the edge.", "A density-of-states mass gives the effective density of states at 300 K, and can lie under the conductivity mass where a band isn't parabolic.", "Values are capped at 50 mₑ. A heavier mass is only rough, and the interpolation's noise can make it far too light.", "The remaining notes are on the crystal's structure and ground state.", "r²SCAN+rVV10 puts Cu's and Ag's filled d levels too high, so such a compound's gap is typically 1 to 2 eV too narrow, and can close."], "caution": "Some of these results are doubtful; see the notes after them.", "structure": {"cell": {"a": 9.168, "b": 12.812, "c": 10.489, "beta": 108.32}, "sites": [["Rb", "4e", 0, 0.3713, 0.25], ["Ag", "4e", 0, 0.6729, 0.25], ["La", "4a", 0, 0, 0], ["Br", "4e", 0, 0.1037, 0.25], ["Br", "8f", 0.132, 0.1984, 0.6169], ["Br", "8f", 0.1835, 0.4284, 0.9659]], "relaxed_in": "r²SCAN+rVV10", "starting_structure": "a calculated one from the Alexandria database"}, "values": {"electron_mass_mₑ": "over 50", "electron_masses_by_direction_mₑ": {"at 6° from c": 41, "at 6° from the normal to the bc plane": "over 50", "along b": "over 50"}, "electron_density_of_states_mass_mₑ": 28, "effective_density_of_conduction_states_at_300_K_per_cm3": 3.6e+21, "conduction_bottom_at": "Γ", "distance_to_the_next_conduction_band_eV": 0.0, "hole_mass_mₑ": 3.8, "hole_masses_by_direction_mₑ": {"at 17° from [10−1]": 2.5, "along b": 5.3, "at 9° from [101]": 5.3}, "hole_density_of_states_mass_mₑ": 3.0, "effective_density_of_valence_states_at_300_K_per_cm3": 1.3e+20, "valence_top_at": "Γ", "distance_to_the_next_valence_band_eV": 0.04}, "ground_state": {"method": "r²SCAN+rVV10", "program": "dft", "energy_above_hull_meV_per_atom": 94, "magnetic_order": "none"}, "notes_on_the_results": {"notes": ["Electrons, whose edge lies at Γ: 40.7 mₑ at 6° from c, 230 at 6° from the normal to the bc plane and 270 along b, with a harmonic mean of 92. Their density-of-states mass, with all bands and valleys, is 27.6 mₑ. At the edge's own wavevector, the next band lies 0.02 eV higher. Among the states within 0.1 eV of the edge, that vertical distance falls to zero."], "on_the_method": {"known_error": "We have no test on bands as narrow as its electrons' and holes', whose masses depend strongly on the functional, and whose real carriers often hop as small polarons."}}, "run_times": {"this_property": ["r²SCAN+rVV10 single point with band energies, 5 runs (16 atoms, 18 k-points): from 13 s (bands at 32 k-points) to 88 s (bands at 320 k-points) on 16 vCPUs (Intel Xeon), summing to 3.4 min.", "BoltzTraP2, band interpolation and Boltzmann transport (16 atoms, 22 bands, 329 irreducible k-points): 7 s on 4 vCPUs (AMD EPYC).", "Together these used 55 vCPU-minutes."]}}